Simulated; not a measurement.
{"formula": "CaLaPt10", "space_group": "Pmmm", "property": "optical response and colour of a metal", "method": {"name": "r²SCAN", "program": "dft", "known_error": "In our tests on 21 metals, its reflectance near 633 nm missed the measured one by 4 percentage points in the median, but by 19 to 28 in copper, TiN and AuAl₂, and in an earlier test by 38 in VN."}, "notes": ["The spectrum is that of independent particles, without local fields or spin–orbit coupling. The free electrons' damping isn't calculated, but taken as 0.1 eV. The transitions between bands are smeared by 0.1 eV, and their lifetimes, which would smooth peaks and dips, are left out.", "A reflectance is a flat surface's at normal incidence, and the colour is that of its mirror reflection in daylight. They and ε are means over polarisations. The film is free-standing and has that mean ε, and the sunlight is AM1.5G. The sphere is far smaller than the wavelength, and a value for a range is a mean over photon energy.", "r²SCAN misplaces the f levels of La, so the transitions from or to them are unreliable.", "The lowest plasmon is taken as the first energy at which ε₁ rises through zero with an ε₂ under 2, or under 5 if that zero is sharp."], "values": {"unscreened_plasma_energy_of_free_electrons_eV": 4.98, "least_unscreened_plasma_energy_over_polarisations_eV": 4.37, "polarisation_of_plasmon_and_onset": "along a", "lowest_plasmon_eV": null, "interband_onset_eV": null, "reflectance_percent": {"450 nm": 59, "550 nm": 64, "633 nm": 65, "650 nm": 65}, "permittivity_at_633_nm": {"ε1": -9.6, "ε2": 24}, "interband_ε2": {"0.5 eV": 83, "0.75 eV": 47, "1 eV": 52, "1.25 eV": 39, "1.5 eV": 30, "2 eV": 22, "3 eV": 13, "5 eV": 6.5}, "plasmonic_quality_−ε1/ε2_at_633_nm": 0.41, "colour_CIELAB": {"L*": 84, "a*": 0, "b*": 4, "C*": 4}, "sunlight_absorbed_by_an_opaque_piece_percent": 33, "daylight_through_a_10_nm_film_percent": 21, "width_of_hyperbolic_range_eV": 0.0, "absorption_of_a_small_sphere_in_water_um2_per_um3": {"400 to 700 nm": 15, "700 to 1350 nm": 4.0}, "mean_interband_ε2_from_800_to_2500_nm": 47}, "structure": {"cell": {"a": 4.397, "b": 5.389, "c": 9.321}, "sites": [["Ca", "1a", 0, 0, 0], ["La", "1g", 0, 0.5, 0.5], ["Pt", "1d", 0.5, 0, 0.5], ["Pt", "1f", 0.5, 0.5, 0], ["Pt", "2q", 0, 0, 0.3304], ["Pt", "2r", 0, 0.5, 0.1642], ["Pt", "4v", 0.5, 0.2506, 0.2495]], "relaxed_in": "r²SCAN", "starting_structure": "a calculated one from the Alexandria database"}, "ground_state": {"method": "r²SCAN", "program": "dft", "energy_above_hull_meV_per_atom": 0, "magnetic_order": "none"}, "notes_on_the_results": {"notes": ["The free electrons' plasma energy is 4.98 eV (6.0 along a, 4.4 along b and 4.4 along c). The plasmon is given for light polarised along a, where the crystal conducts best. That polarisation's ε₁ first rises through zero at 6.79 eV, but with an ε₂ of 2.8 that is too damped to count as a plasmon. With such a loss a zero counts only if its width is under a fifth of its energy, and this one's width is 2.09 eV. That polarisation has no plasmon up to 24 eV.", "For light polarised along a, the ε₂ of the transitions between bands is already over 1 at 0.3 eV, the lowest energy that is looked at, so no onset is given.", "At 633 nm, by axis, ε is −23 + 23i along a, −2.9 + 25i along b and −2.8 + 24i along c. Depending on the polarisation, it reflects 77% along a, 59% along b and 59% along c, a contrast of 19 points by the unrounded values.", "The absorption of a small sphere of it in water has no strong, clear peak between 0.5 and 5 eV, but rises to 82 μm² per μm³ by 5 eV. The sphere's plasmon needs ε₁ near −3.5 and a small ε₂.", "From 6.79 eV to 7.76 eV, ε₁ is negative for one polarisation and positive for another. But to count as hyperbolic it has to be larger in size than ε₂ in both, and no such range is 0.05 eV wide. Within that stretch it comes nearest at 7.17 eV, where ε is 0.35 + 3.0i along a, −0.43 + 3.7i along b and −0.32 + 3.6i along c."]}, "run_times": {"this_property": ["r²SCAN single point with independent-particle optics (12 atoms, 280 k-points, 140-point k-mesh for the optics, 234 bands, k·p interpolation between the k-points): 3.7 min on 4 vCPUs (AMD EPYC)."]}}